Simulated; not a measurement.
{"formula": "Cu2Au8Al", "space_group": "C2/m", "property": "Mössbauer parameters", "of": {"nucleus": "197Au"}, "method": {"name": "r²SCAN", "program": "dft", "known_error": "Those of linear gold(I) were 11 to 38% too small, and those of square-planar gold(III) up to 1.9 mm/s off, most of all where the measured one is near zero."}, "notes": ["Spin–orbit coupling is left out, which can move the gradients at and beside Au. In our tests it moved some heavy elements' by next to nothing, and Bi's in Bi₂Se₃ by over half.", "Where the asymmetry is near 1, the signs and Vzz's axis say little."], "caution": "Some of these results are doubtful; see the notes after them.", "values": {"sites": {"Au1": {"isomer_shift_mm_per_s": null, "quadrupole_splitting_mm_per_s": -0.9, "Vzz_1e21_V_per_m2": -8.12, "asymmetry": 0.51, "Vzz_axis": "along b"}, "Au2": {"isomer_shift_mm_per_s": null, "quadrupole_splitting_mm_per_s": -0.51, "Vzz_1e21_V_per_m2": -4.43, "asymmetry": 0.69, "Vzz_axis": "along b"}, "Au3": {"isomer_shift_mm_per_s": null, "quadrupole_splitting_mm_per_s": -1.17, "Vzz_1e21_V_per_m2": -9.72, "asymmetry": 0.93, "Vzz_axis": "at 45° to its shortest bond (to Cu)"}, "Au4": {"isomer_shift_mm_per_s": null, "quadrupole_splitting_mm_per_s": -0.72, "Vzz_1e21_V_per_m2": -6.48, "asymmetry": 0.54, "Vzz_axis": "at 47° to its shortest bond (to Cu)"}}}, "structure": {"cell": {"a": 14.035, "b": 4.173, "c": 6.456, "beta": 109.28}, "sites": [["Cu", "4i", 0.2803, 0, 0.3589], ["Au", "4i", 0.1017, 0, 0.4502], ["Au", "4i", 0.1765, 0, 0.9244], ["Au", "4i", 0.3511, 0, 0.7952], ["Au", "4i", 0.4571, 0, 0.2675], ["Al", "2a", 0, 0, 0]], "relaxed_in": "r²SCAN", "starting_structure": "a calculated one from the Alexandria database"}, "ground_state": {"method": "r²SCAN", "program": "dft", "energy_above_hull_meV_per_atom": 30, "magnetic_order": "none"}, "notes_on_the_results": {"notes": ["The parameters are for atoms at rest. Velocities are for the γ ray of 77.3 keV. The splitting has the sign of eQVzz, for the ground level's tabulated quadrupole moment Q of +547 mb (Stone, IAEA, INDC(NDS)-0833, 2021). A site's number counts its element's sites in the structure's order.", "At Au1 the isomer shift comes out as +0.55 mm/s.", "At Au2 the isomer shift comes out as +0.59 mm/s.", "At Au3 the isomer shift comes out as +0.58 mm/s.", "At Au4 the isomer shift comes out as +0.24 mm/s.", "At Au4, a coarser mesh of k-points changes the quadrupole splitting by 0.05 mm/s.", "By Löwdin's projections in the DFT code, Au1's d orbitals hold 9.75 electrons, and dxy + dx²−y² − (dxz + dyz)/2 − dz² is 0.00, with z along the axis of Vzz; Au3's d orbitals hold 9.74 electrons, and dxy + dx²−y² − (dxz + dyz)/2 − dz² is −0.01, with z along the axis of Vzz; Au4's d orbitals hold 9.73 electrons, and dxy + dx²−y² − (dxz + dyz)/2 − dz² is −0.01, with z along the axis of Vzz. These counts move charge from anions to cations, so they compare only between sites with like neighbours, and to about 0.03 electron. A positive imbalance makes Vzz more positive, but uneven p orbitals, which aren't counted, often outweigh it.", "The isomer shift is against a source in Pt, from the density at the nucleus by a straight line that is fitted to the measured shifts of 12 sites. It misses those by nearly a fifth of their range, so the shift isn't given as a value."]}, "run_times": {"this_property": ["r²SCAN single point with electric field gradients (11 atoms, 1,125 k-points): 17 s on 16 vCPUs (AMD EPYC).", "r²SCAN single point with electric field gradients on a coarser k-mesh as a check (11 atoms, 512 k-points): 2.0 min on 4 vCPUs (Intel Xeon).", "r²SCAN single point (11 atoms, 560 k-points): 23 s on 16 vCPUs (AMD EPYC).", "Together these used 19 vCPU-minutes."]}}